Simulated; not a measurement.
{"formula": "C14H12CdO7", "space_group": "Ima2", "property": "band gap", "method": {"name": "HSE06, without phonons or spin–orbit coupling, but for the values that name the coupling", "program": "dft", "known_error": "In our tests on crystals other than halides to which it gave 4 to 6 eV, HSE06 missed 14 measured band gaps by 0.4 eV on average, nearly always too narrow, and 28 edges of absorption by as much, either way."}, "notes": ["HSE06's band edges were sought on its k-mesh, at points where the ground state's bands lie at or near their edges, and where its own levels pointed to a narrower gap. So a place that symmetry doesn't fix is usually taken from those bands, and is only rough.", "Coordinates of k are in the reciprocal axes of the conventional cell."], "caution": "The crystal's structure or ground state is in some doubt; see the notes after the results.", "values": {"band_gap_eV": 4.28, "gap_type": "indirect, but nearly direct", "valence_top_at": "near k = (0, 0, 0.4)", "conduction_bottom_at": "near k = (1, 0, 0.33)", "least_direct_gap_eV": 4.3, "least_direct_gap_at": "near k = (1, 0, 0.39)", "band_gap_with_spin_orbit_eV": 4.28}, "structure": {"cell": {"a": 30.715, "b": 7.669, "c": 5.666}, "sites": [["Cd", "4b", 0.25, 0.0579, -0.0045], ["H", "8c", 0.0187, 0.1455, 0.1463], ["H", "8c", 0.0676, 0.6389, 0.2428], ["H", "8c", 0.0935, 0.1576, 0.9796], ["H", "8c", 0.1426, 0.6185, 0.0792], ["H", "8c", 0.2253, 0.7269, 0.8171], ["H", "8c", 0.2249, 0.0941, 0.5187], ["C", "8c", 0.0392, 0.0008, 0.4536], ["C", "8c", 0.0457, 0.0845, 0.2379], ["C", "8c", 0.0737, 0.5754, 0.0752], ["C", "8c", 0.0874, 0.0917, 0.1454], ["C", "8c", 0.1153, 0.5644, 0.9828], ["C", "8c", 0.1225, 0.0187, 0.2668], ["C", "8c", 0.1671, 0.0327, 0.1693], ["O", "4a", 0, 0, 0.5704], ["O", "4b", 0.25, 0.1501, 0.5977], ["O", "4b", 0.25, 0.6946, 0.2938], ["O", "8c", 0.1736, 0.0931, 0.9668], ["O", "8c", 0.199, 0.5204, 0.7983]], "relaxed_in": "r²SCAN+rVV10", "starting_structure": "a measured one from the Crystallography Open Database"}, "ground_state": {"method": "r²SCAN+rVV10", "program": "dft", "energy_above_hull_meV_per_atom": 166, "band_gap_eV": 3.51, "magnetic_order": "none"}, "notes_on_the_results": {"notes": ["At their nearest, the two edges' k-points lie 0.22 Å⁻¹ apart.", "Spin–orbit coupling doesn't change the gap in r²SCAN on this structure, and so is taken not to change HSE06's.", "The remaining notes are on the crystal's structure and ground state.", "Its volume ends 5% smaller than in the measured structure from which it began."]}, "run_times": {"this_property": ["HSE06 single point with band energies (68 atoms, 15 k-points, bands at 8 k-points): 58 s on 32 vCPUs (AMD EPYC).", "r²SCAN single point (68 atoms, 15 k-points): 36 s on 4 vCPUs (AMD EPYC).", "r²SCAN single point (68 atoms, 64 k-points): 26 s on 16 vCPUs (AMD EPYC).", "r²SCAN single point with band energies, 2 runs (68 atoms, 15 k-points): 31 s (bands at 36 k-points) and 32 s (bands at 40 k-points) on 16 vCPUs (AMD EPYC).", "r²SCAN+SOC single point with band energies (68 atoms, 15 k-points, with a search for the band edges over many further k-points): 2.3 min on 16 vCPUs (AMD EPYC).", "Together these used 94 vCPU-minutes.", "Of these, the runs added for a study of the band edges with spin–orbit coupling (methods run: r²SCAN, r²SCAN+SOC) used 63 vCPU-minutes.", "A calculation may also rest on runs that weren't added for it."]}}